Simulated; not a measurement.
{"about": "The threshold displacement energy is the least kinetic energy that one atom of a crystal has to be given for a defect to be left behind. It decides which ions and electrons damage the crystal in plasma etching, ion implantation and electron microscopy, and it depends strongly on the direction of the kick.", "case": "Si, bonded to 4 Si, in Si (diamond structure), kicked in one direction (random direction 13, along [0.33 0.32 1], 30° from pointing at a bonded neighbour)", "series": ["Displacing Si, bonded to 4 Si, in Si (diamond structure), as the kick's direction (indexed in cubic axes) changes", "Displacing an atom A, bonded to 4 A, in crystals A of the diamond structure, with the kick's direction fixed (random direction 13, along [0.33 0.32 1], 30° from pointing at a bonded neighbour), as the crystal changes"], "method": "Born–Oppenheimer molecular dynamics in r²SCAN, in VASP (plane waves to 300 eV, the PAW files Si, one mean-value k-point, no spin, and Gaussian smearing of 0.1 eV), in a cell of 144 atoms at the lattice constants of r²SCAN. One atom of the relaxed crystal is given the kick, and our own velocity Verlet integrator moves the atoms on VASP's forces. Friction on the half of the atoms that lie farthest from the kick stands in for the rest of the crystal. A trajectory ends once every atom is back on a site of its own element, though not necessarily its first one, or once the damage has stopped changing. In this crystal the damage was watched for twice as long as in others, and wasn't relaxed, so it's read from the last, warm frame. Its thresholds may therefore be too low. In a test with a classical potential, 2 of the 18 vacancies that this rule found healed when they were relaxed, and one became a bond defect. In this crystal's own trajectories, some damage healed only after 0.6 to 1.2 ps, but all 16 of the thresholds' pairs that were followed to about 3 ps lasted. The kick is raised in strides of 20%, or more while no atom gets far, and the first stride that leaves damage is halved. Where an atom first went over 1.8 bonds and came back, at under two thirds of the threshold, the kicks 9.5% on either side are tried too.", "limits": "The nuclei are classical and start at rest, with no thermal or zero-point motion, which would blur the threshold. The electrons stay in their lowest state without spin, so excited states and doping play no part. The cell as a whole is neutral, though a vacancy and an interstitial in it can take opposite charges. Damage counts as lasting if it's still there at the end, however small the barrier to its healing, so much of it may not survive at room temperature. A stronger kick doesn't always leave more damage, and a narrow window of damage can be missed between the kicks that were tried, or below them.", "tests_of_the_method": "The cell's size, the friction and the rules for ending a trajectory were tested without DFT, on 180 thresholds in eight classical models of Si, diamond, SiC, GaN, CdTe, quartz and MgO, against longer runs in cells of about 4,000 atoms with no friction, and with the damage relaxed in both. Of the thresholds for any damage, 60% were the same and 86% within 20%, but 8% differed by over a factor of 1.5, and those for a vacancy and an interstitial did about as well. In the same models a search in steps of 9.5% found a lower window of damage in a tenth of the cases, a median 30% lower. The PAW files' errors at short range are from two free atoms' energy in r²SCAN, in VASP at 400 eV, less that with all electrons, in PySCF. Of 24 relaxed vacancy–interstitial pairs that were drawn at random (in Al2O3, AlN, GaAs, Ge, MgO, Si3N4, SiC, SiGe, SiO2), and run for 0.5 ps at about 250 K, 24 lasted. ", "lab_check": "In tetrahedral semiconductors this method passed its check against measurements. It sets r²SCAN's least threshold for a vacancy and an interstitial, over 10 to 16 directions, against one study's least threshold for each atom, as measured by irradiation with electrons: Si in Si, 10.4 against 12.9 eV (−19%, Loferski and Rappaport, Phys. Rev. 111, 432 (1958)); Ge in Ge, 9.52 against 14.5 eV (−34%, Loferski and Rappaport, Phys. Rev. 111, 432 (1958)); C in diamond, 31.1 against 35 eV (−11%, Phys. Rev. B 14, 3690 (1976)); C in SiC (3C), 18 against 21 eV (−14%, Limoge, C. R. Physique 9, 370 (2008)); As in GaAs, 10.4 against 10 eV (+4%, Barry et al., IEEE Trans. Nucl. Sci. 37, 1726 (1990)); P in InP, 10.4 against 8 eV (+30%, Massarani and Bourgoin, Phys. Rev. B 34, 2470 (1986)); Ga in GaN, 23.7 against 19 eV (+25%, IEEE Trans. Nucl. Sci. (2002)). The median error is 19%, against a pass mark of 25%. Of the 13 pairs whose measured values differ by a factor of 1.5 or more, 11 are in the right order, against a mark of 80%, and the error in their log ratios is 32% of those ratios' size, against a mark of 50%. Our rule for an empty site was changed after InP's first results had been seen. That is 7 of the 14 atoms that were planned, and the rest were left out for their cost and their little use in chips. Indium in InP wasn't among them, as its two measurements disagree (3 to 4 eV, and 6.7), but our 10.4 eV is at least 55% over both, and with 6.7 the pairs' order would just miss its mark. Our damage may be among any element and has to last only a picosecond or less, whereas a measurement is put down to one element, and sees only defects that last far longer.", "crystal_in_r²SCAN": {"name": "Si (diamond structure)", "axes_in_which_directions_are_indexed_Å": {"a": [5.44, 0.0, 0.0], "b": [0.0, 5.44, 0.0], "c": [0.0, 0.0, 5.44]}, "volume_per_atom_Å³": 20.12, "masses_Da": {"Si": 28.08}, "shortest_distance_between_the_supercell's_images_Å": 15.9, "the_struck_atom's_bonds_Å": {"Si": [2.36, 2.36, 2.36, 2.36]}, "the_struck_atom's_Bader_charge": 0.0, "mean_Bader_charges": {"Si": 0.0}}, "direction": {"name": "random direction 13, along [0.33 0.32 1], 30° from pointing at a bonded neighbour", "unit_vector": [0.297, 0.292, 0.909], "atoms_near_its_line": [{"element": "Si", "ahead_Å": 0.44, "aside_Å": 2.31}, {"element": "Si", "ahead_Å": 2.04, "aside_Å": 1.18}, {"element": "Si", "ahead_Å": 3.27, "aside_Å": 2.03}, {"element": "Si", "ahead_Å": 3.28, "aside_Å": 2.01}, {"element": "Si", "ahead_Å": 4.95, "aside_Å": 2.26}]}, "threshold_displacement_energy_in_r²SCAN": {"for_any_lasting_damage": {"eV": 23.7, "between_eV": [22.6, 24.8]}, "for_a_vacancy_and_an_interstitial": {"eV": 23.7, "between_eV": [22.6, 24.8]}, "about": "Each is the middle of the two kicks that it lies between. The second needs an empty site: one that is left over when as many sites as possible are each given an atom of their own, within 0.8 of their shortest bond, or 0.65 for an atom of another element that has a nearer site. Since this crystal's frames are warm, the atom that started on a site also fills it from within a whole bond, if it's on no other site. The second is usually sought up to three times the first, or 153 eV. The first also counts switched bonds and swapped atoms. Either counts damage among any of the crystal's elements, and not only the struck one."}, "kicks_tried_in_r²SCAN": [{"kick_eV": 6.91, "outcome": "no damage: the crystal healed", "farthest_move_of_the_struck_atom_Å": 1.09, "most_kinetic_energy_of_another_atom_eV": 2.7, "fs": 210, "steps": 58, "drift_in_energy_as_percent_of_the_kick": -0.6}, {"kick_eV": 9.95, "outcome": "no damage: the crystal healed", "farthest_move_of_the_struck_atom_Å": 1.58, "most_kinetic_energy_of_another_atom_eV": 3.4, "fs": 252, "steps": 74, "drift_in_energy_as_percent_of_the_kick": 0.0}, {"kick_eV": 11.9, "outcome": "no damage: the crystal healed", "farthest_move_of_the_struck_atom_Å": 2.68, "most_kinetic_energy_of_another_atom_eV": 4.0, "fs": 440, "steps": 112, "drift_in_energy_as_percent_of_the_kick": -0.2}, {"kick_eV": 14.3, "outcome": "no damage: the crystal healed", "farthest_move_of_the_struck_atom_Å": 3.14, "most_kinetic_energy_of_another_atom_eV": 4.7, "fs": 230, "steps": 73, "drift_in_energy_as_percent_of_the_kick": -0.1}, {"kick_eV": 17.2, "outcome": "no damage: the crystal healed", "farthest_move_of_the_struck_atom_Å": 3.48, "most_kinetic_energy_of_another_atom_eV": 5.4, "fs": 254, "steps": 81, "drift_in_energy_as_percent_of_the_kick": -0.5}, {"kick_eV": 20.6, "outcome": "no damage: the crystal healed", "farthest_move_of_the_struck_atom_Å": 3.79, "most_kinetic_energy_of_another_atom_eV": 6.2, "fs": 488, "steps": 153, "drift_in_energy_as_percent_of_the_kick": -0.2}, {"kick_eV": 22.6, "outcome": "no damage: the crystal healed, after 2 Si atoms had changed places", "farthest_move_of_the_struck_atom_Å": 4.87, "most_kinetic_energy_of_another_atom_eV": 6.6, "fs": 496, "steps": 144, "drift_in_energy_as_percent_of_the_kick": -0.2}, {"kick_eV": 24.8, "outcome": "damage (empty sites: 1 Si; atoms between sites or sharing one: 1 Si)", "farthest_move_of_the_struck_atom_Å": 5.89, "most_kinetic_energy_of_another_atom_eV": 7.1, "fs": 669, "steps": 184, "drift_in_energy_as_percent_of_the_kick": -0.3}], "course_of_the_weakest_damaging_kick_in_r²SCAN": {"kick_eV": 24.8, "columns": ["fs", "the struck atom's distance from its site, Å", "its kinetic energy, eV", "the cell's potential energy, eV"], "rows": [[3.47, 0.45, 23.14, 1.64], [5.28, 0.67, 20.79, 3.88], [7.2, 0.89, 17.41, 6.8], [11.67, 1.32, 11.82, 8.5], [16.75, 1.72, 11.07, 6.43], [24.58, 2.35, 10.47, 7.76], [37.28, 3.31, 6.74, 12.09], [54.95, 3.93, 0.96, 15.93], [84.78, 4.19, 0.53, 20.42]], "highest_potential_energy": {"eV": 21.75, "as_percent_of_the_kick": 88, "fs": 104.7, "the_struck_atom's_distance_from_its_site_Å": 4.51}, "most_kinetic_energy_of_another_atom": {"element": "Si", "eV": 7.08, "fs": 16.8}, "closest_approaches_Å": {"Si–Si": 1.65}, "error_of_the_PAW_files_for_two_free_atoms_that_close_as_percent_of_the_kick": {"Si–Si": -0.3}}, "what_it_leaves_in_r²SCAN": {"kick_eV": 24.8, "the_struck_atom_ends": "on another site of its own element, 5.2 Å from its start", "empty_sites": [{"element": "Si", "from_the_struck_atom's_site_Å": 2.36}], "atoms_out_of_place": 1, "those_atoms": [{"atom": "another Si (number 48)", "moved_Å": 2.47, "nearest_site": "Si", "from_that_site_Å": 2.13, "from_the_nearest_empty_site_or_its_periodic_image_Å": 6.79, "neighbours_Å": [["Si", 2.4], ["Si", 2.42], ["Si", 2.5], ["Si", 2.59], ["Si", 2.67], ["Si", 2.73], ["Si", 2.77]]}], "atoms_that_took_a_like_atom's_site": 2}, "energies_by_method": {"about": "Single points in VASP, without spin, on the r²SCAN structures from the kick of 24.8 eV, each less the perfect cell's energy in the same method. They show how far the methods agree on the energies behind the threshold, and aren't thresholds themselves.", "potential_energy_of_its_highest_frame": {"r²SCAN": {"eV": 21.75}, "PBEsol": {"eV": 18.16, "percent_over_r²SCAN": -16.5}, "RPBE": {"eV": 19.43, "percent_over_r²SCAN": -10.7}, "HSE06": {"eV": 22.43, "percent_over_r²SCAN": 3.1}, "with_other_settings": {"r²SCAN on four k-points": {"eV": 21.58, "percent_over_r²SCAN": -0.8}, "r²SCAN at 500 eV, with the PAW files Si_GW": {"eV": 21.61, "percent_over_r²SCAN": -0.7}}, "the_methods_agree_on_its_sign": true}}, "projectiles_from_r²SCAN's_threshold_for_any_damage": {"about": "The least energy with which each could hand a free atom of this element 23.7 eV, in one head-on collision. These aren't a real ion's thresholds: it loses energy on its way in and pushes on several atoms at once, but in a compound can hand on more by way of another element's atom.", "ions_eV": {"H": 177.0, "He": 54.3, "B": 29.5, "F": 24.6, "Ar": 24.4, "As": 29.9, "Xe": 40.8}, "electron_keV": 245.0}, "further_tests": ["When the r²SCAN trajectory of the kick of 24.8 eV was followed further, the crystal still had a vacancy after 3.3 ps."], "structures": {"about": "Lengths are in Å, positions are Cartesian, and atoms are counted from 0.", "primitive_cell": {"symbols": ["Si", "Si"], "cell": [[0.0, 2.72, 2.72], [2.72, 0.0, 2.72], [2.72, 2.72, 0.0]], "positions": [[4.0801, 4.0801, 4.0801], [0.0, 0.0, 0.0]]}, "struck_atom_of_the_primitive_cell": 0, "supercell_in_primitive_vectors": [[-5, 2, 2], [-2, 5, -1], [-1, -2, -2]], "struck_atom_of_the_supercell": {"number": 0, "starts_at": [12.24, -17.68, -4.08]}, "supercell_after_the_kick_of_24.8_eV": {"symbols": ["Si", "Si", "Si", "Si", "Si", "Si", "Si", "Si", "Si", "Si", "Si", "Si", "Si", "Si", "Si", "Si", "Si", "Si", "Si", "Si", "Si", "Si", "Si", "Si", "Si", "Si", "Si", "Si", "Si", "Si", "Si", "Si", "Si", "Si", "Si", "Si", "Si", "Si", "Si", "Si", "Si", "Si", "Si", "Si", "Si", "Si", "Si", "Si", "Si", "Si", "Si", "Si", "Si", "Si", "Si", "Si", "Si", "Si", "Si", "Si", "Si", "Si", "Si", "Si", "Si", "Si", "Si", "Si", "Si", "Si", "Si", "Si", "Si", "Si", "Si", "Si", "Si", "Si", "Si", "Si", "Si", "Si", "Si", "Si", "Si", "Si", "Si", "Si", "Si", "Si", "Si", "Si", "Si", "Si", "Si", "Si", "Si", "Si", "Si", "Si", "Si", "Si", "Si", "Si", "Si", "Si", "Si", "Si", "Si", "Si", "Si", "Si", "Si", "Si", "Si", "Si", "Si", "Si", "Si", "Si", "Si", "Si", "Si", "Si", "Si", "Si", "Si", "Si", "Si", "Si", "Si", "Si", "Si", "Si", "Si", "Si", "Si", "Si", "Si", "Si", "Si", "Si", "Si", "Si"], "cell": [[10.8802, -8.1601, -8.1601], [10.8802, -8.1601, 8.1601], [-10.8802, -8.1601, -8.1601]], "positions": [[12.28, -17.66, 1.16], [8.17, -21.76, -8.03], [17.79, -14.89, -1.36], [13.6, -19.2, -5.59], [6.62, -12.06, -9.68], [2.74, -16.34, -13.62], [9.48, -12.21, -6.78], [5.48, -16.28, -10.87], [9.62, -15.02, -4.16], [5.45, -19.04, -8.12], [12.19, -12.28, -4.06], [8.16, -16.3, -8.16], [12.34, -15.0, -1.29], [8.14, -19.05, -5.39], [14.98, -12.16, -1.43], [11.03, -16.38, -5.35], [17.67, -9.5, -1.32], [13.59, -13.68, -5.36], [17.64, -12.24, 1.38], [12.52, -17.8, -4.02], [20.44, -9.56, 1.42], [16.29, -13.7, -2.83], [3.57, -9.05, -10.14], [-0.02, -13.64, -13.52], [6.67, -9.5, -6.89], [2.71, -13.62, -10.91], [9.55, -6.87, -6.77], [5.07, -10.71, -11.03], [6.79, -12.19, -4.08], [2.79, -16.24, -8.18], [9.51, -9.48, -4.13], [5.45, -13.44, -8.06], [12.24, -6.9, -4.04], [8.04, -10.9, -8.18], [9.5, -12.36, -1.46], [5.45, -16.32, -5.43], [12.23, -9.48, -1.36], [8.18, -13.58, -5.41], [15.04, -6.7, -1.37], [10.87, -10.84, -5.46], [12.29, -12.23, 1.29], [8.15, -16.26, -2.74], [14.97, -9.49, 1.38], [10.99, -13.78, -2.71], [17.7, -6.76, 1.38], [13.52, -10.82, -2.78], [17.63, -9.52, 4.18], [13.69, -13.54, 0.0], [1.39, -9.41, -4.33], [-2.78, -13.52, -10.94], [4.26, -6.78, -6.99], [0.14, -10.83, -10.93], [4.19, -9.44, -4.07], [-0.05, -13.63, -8.21], [6.8, -6.82, -4.1], [2.74, -10.77, -8.44], [9.45, -4.11, -4.17], [5.35, -8.19, -8.59], [6.87, -9.55, -1.4], [2.69, -13.53, -5.39], [9.4, -6.74, -1.37], [5.35, -10.85, -5.53], [12.18, -4.16, -1.36], [8.07, -8.19, -5.54], [6.83, -12.21, 1.4], [2.74, -16.33, -2.7], [9.5, -9.55, 1.34], [5.52, -13.63, -2.73], [12.27, -6.73, 1.33], [8.22, -10.9, -2.77], [14.83, -4.02, 1.27], [10.79, -8.14, -2.65], [12.24, -9.52, 4.08], [8.13, -13.59, 0.04], [14.99, -6.79, 4.1], [10.84, -10.97, -0.08], [17.68, -6.77, 6.83], [13.6, -10.87, 2.72], [-1.54, -6.79, -6.7], [-5.48, -10.92, -10.84], [1.38, -6.65, -4.13], [-2.64, -10.83, -8.13], [4.1, -4.09, -4.1], [-0.07, -8.09, -8.22], [1.37, -9.54, -1.36], [-2.75, -13.65, -5.39], [4.13, -6.79, -1.3], [-0.01, -10.95, -5.57], [6.76, -4.06, -1.26], [2.84, -8.01, -5.63], [9.58, -1.38, -1.5], [5.45, -5.48, -5.47], [4.12, -9.57, 1.24], [-0.01, -13.62, -2.71], [6.77, -6.79, 1.37], [2.81, -10.83, -2.71], [9.42, -4.2, 1.31], [5.49, -8.13, -2.66], [6.75, -9.56, 4.19], [2.7, -13.59, -0.01], [9.58, -6.82, 4.04], [5.53, -10.9, -0.07], [12.18, -4.02, 4.11], [8.1, -8.17, 0.02], [12.27, -6.81, 6.8], [8.21, -10.85, 2.8], [15.05, -4.15, 6.82], [10.92, -8.16, 2.63], [-1.33, -4.05, -4.06], [-5.33, -8.24, -8.21], [-1.41, -6.72, -1.32], [-5.47, -10.9, -5.48], [1.36, -4.08, -1.32], [-2.72, -8.28, -5.38], [4.11, -1.39, -1.34], [-0.04, -5.4, -5.5], [1.33, -6.83, 1.41], [-2.77, -10.89, -2.69], [3.99, -4.11, 1.44], [-0.01, -8.14, -2.7], [6.88, -1.41, 1.39], [2.78, -5.41, -2.67], [4.0, -6.98, 4.17], [-0.06, -10.95, -0.07], [6.75, -4.08, 4.07], [2.73, -8.16, -0.02], [9.57, -1.46, 4.09], [5.39, -5.38, 0.1], [9.43, -4.17, 6.77], [5.42, -8.24, 2.63], [12.13, -4.16, 9.49], [8.23, -8.15, 5.47], [-1.37, -1.4, -1.31], [-5.4, -5.56, -5.54], [1.38, -1.34, 1.37], [-2.79, -5.38, -2.74], [4.08, 1.27, 1.26], [0.02, -2.72, -2.68], [4.1, -1.31, 4.06], [-0.02, -5.4, 0.03], [6.85, 1.31, 4.07], [2.73, -2.72, 0.05], [4.08, 3.99, 3.91], [0.02, -0.02, -0.01]]}}, "run_times": ["r²SCAN relaxation of the crystal's own cell in VASP (2 atoms): 25 s on 16 vCPUs (AMD EPYC).", "r²SCAN relaxation in VASP (144 atoms): 186 s on 32 vCPUs (AMD EPYC).", "a leg of a r²SCAN trajectory in VASP, 11 runs (144 atoms): 193 to 3,642 s each on 32 vCPUs (AMD EPYC, Intel Xeon).", "single points in VASP (r²SCAN, PBEsol, RPBE), 2 runs (144 atoms): 136 to 143 s each on 32 vCPUs (AMD EPYC, Intel Xeon).", "single point in VASP (r²SCAN), 4 runs (144 atoms): 182 to 298 s each on 32 vCPUs (AMD EPYC, Intel Xeon).", "single points in VASP (r²SCAN, HSE06), 2 runs (144 atoms): 1,165 to 1,284 s each on 32 vCPUs (AMD EPYC).", "r²SCAN single point in VASP, with Bader's charges by critic2 (144 atoms): 74 s on 32 vCPUs (AMD EPYC)."]}